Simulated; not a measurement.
{"formula": "Hf3PN6", "space_group": "Cmc2_1", "property": "Seebeck coefficient against doping and temperature", "of": {"carriers": "electrons"}, "method": {"name": "Boltzmann equation at a constant relaxation time, on HSE06's bands with spin–orbit coupling, as our own script fitted them to its levels and r²SCAN's", "program": "The DFT code and BoltzTraP2 26.3.1", "known_error": "In our tests on five undoped semimetals at 300 K, it had the wrong sign in two, and missed the measured coefficients by 8 to 79 μV/K, while it gave another, Fe₂VAl, a false gap of about 1 eV. In later tests with the DFT code on ScAs and WSi₂, whose bands overlap by over 1 eV, it had the right signs, and missed their small coefficients by up to 7 μV/K. Our only test on a doped crystal whose bands overlap by over 0.1 eV in r²SCAN was Cu₃SbSe₄, which is really a semiconductor, and there it missed measured coefficients by up to 370 μV/K."}, "notes": ["Each mass is that of one parabolic band with as many electrons and the same conductivity or Seebeck coefficient. Those are of the electrons alone, and count the undoped crystal's own among them. The Seebeck mass is null where no such band was found.", "While one sign of carrier conducts, the coefficient depends on how the relaxation time changes with energy, and not on its length. The second set of values has scattering in proportion to the density of states, which in doped crystals missed measurements by more, nearly always falling short, and sometimes had the wrong sign. Among undoped semimetals it had the measured sign in CoSi, NbP, NbAs, TaAs and ScAs, but on r²SCAN's bands not in Fe₂VAl.", "Doping only moves the Fermi level in the static crystal's bands, which is crude at 10²¹ per cm³. Phonon drag and polarons are left out, and whether the crystal can be so doped or so heated isn't calculated."], "caution": "Some of these results are doubtful; see the notes after them.", "values": {"net_doping_per_cm3": [1e+18, 1e+19, 1e+20, 1e+21], "seebeck_coefficient_microvolt_per_K": {"300 K": [1, 1, 3, 11], "600 K": [6, 6, 7, 19], "900 K": [10, 10, 11, 26]}, "seebeck_coefficient_with_scattering_by_density_of_states_microvolt_per_K": {"300 K": [2, 2, 3, 20], "600 K": [7, 7, 9, 36], "900 K": [11, 11, 14, 45]}, "seebeck_coefficient_by_axis_microvolt_per_K": {"a": {"300 K": [28, 28, 27, 44], "600 K": [54, 54, 56, 65], "900 K": [82, 82, 83, 82]}, "b": {"300 K": [16, 16, 15, 22], "600 K": [31, 31, 32, 32], "900 K": [52, 52, 52, 41]}, "c": {"300 K": [1, 1, 3, 11], "600 K": [6, 6, 7, 19], "900 K": [9, 10, 11, 25]}}, "conductivity_over_relaxation_time_1e18_per_ohm_m_s": {"300 K": [250, 250, 250, 210], "600 K": [250, 250, 250, 210], "900 K": [250, 250, 240, 210]}, "conductivity_over_relaxation_time_by_axis_1e18_per_ohm_m_s": {"a": {"300 K": [2.6, 2.6, 2.4, 0.89], "600 K": [2.7, 2.7, 2.5, 1.0], "900 K": [2.8, 2.8, 2.6, 1.2]}, "b": {"300 K": [3.5, 3.5, 3.4, 2.0], "600 K": [3.6, 3.6, 3.4, 2.1], "900 K": [3.7, 3.7, 3.5, 2.3]}, "c": {"300 K": [750, 750, 750, 620], "600 K": [740, 740, 740, 620], "900 K": [730, 730, 730, 620]}}, "undoped_seebeck_coefficient_microvolt_per_K": {"300 K": 1, "600 K": 6, "900 K": 10}, "undoped_seebeck_coefficient_with_scattering_by_density_of_states_microvolt_per_K": {"300 K": 2, "600 K": 7, "900 K": 11}, "undoped_seebeck_coefficient_by_axis_microvolt_per_K": {"a": {"300 K": 28, "600 K": 54, "900 K": 82}, "b": {"300 K": 16, "600 K": 31, "900 K": 52}, "c": {"300 K": 1, "600 K": 6, "900 K": 9}}, "undoped_conductivity_over_relaxation_time_1e18_per_ohm_m_s": {"300 K": 250, "600 K": 250, "900 K": 250}, "undoped_conductivity_over_relaxation_time_by_axis_1e18_per_ohm_m_s": {"a": {"300 K": 2.6, "600 K": 2.7, "900 K": 2.8}, "b": {"300 K": 3.5, "600 K": 3.6, "900 K": 3.7}, "c": {"300 K": 750, "600 K": 740, "900 K": 730}}, "undoped_carriers_of_each_sign_per_cm3": {"300 K": 4.2e+21, "600 K": 4.2e+21, "900 K": 4.2e+21}, "fermi_level_above_the_conduction_band_bottom_eV": {"300 K": [0.86, 0.86, 0.88, 1.08], "600 K": [0.85, 0.86, 0.88, 1.08], "900 K": [0.85, 0.86, 0.88, 1.07]}, "conductivity_mass_in_electron_masses": {"300 K": [1.4, 1.4, 1.4, 1.5], "600 K": [1.4, 1.4, 1.4, 1.5], "900 K": [1.4, 1.4, 1.4, 1.6]}, "seebeck_mass_in_electron_masses": {"300 K": [null, null, null, null], "600 K": [null, null, null, null], "900 K": [0.14, 0.14, 0.13, null]}, "overlap_of_these_bands_eV": 1.82}, "structure": {"cell": {"a": 8.611, "b": 10.758, "c": 4.886}, "sites": [["Hf", "4a", 0, 0.1068, 0], ["Hf", "8b", 0.187, 0.392, 0.0475], ["P", "4a", 0, 0.3035, 0.5927], ["N", "4a", 0, 0.2891, 0.2629], ["N", "4a", 0, 0.4467, 0.7186], ["N", "8b", 0.1514, 0.2392, 0.7415], ["N", "8b", 0.1604, 0.0121, 0.2845]], "relaxed_in": "r²SCAN", "starting_structure": "a calculated one from the Alexandria database"}, "ground_state": {"method": "r²SCAN", "program": "dft", "energy_above_hull_meV_per_atom": 74, "magnetic_order": "none"}, "notes_on_the_results": {"notes": ["The bands are r²SCAN's, corrected by a fit to HSE06's own levels at 62 k-points. Near the edges the fit misses a point that is left out of it by about 16 meV, on average.", "The bands have an overlap of 1.82 eV, against an overlap of 1.17 eV in r²SCAN with spin–orbit coupling. A narrow gap or an overlap can change much with the method, and these results with it. HSE06 was made self-consistent on a thin k-mesh, which can widen a narrow gap by about 0.05 eV.", "Within 0.3 eV of their bottom, the conduction bands have minima at a point near k = (0.37, 0.33, 0.43) (2 valleys, in one spin–orbit branch) and at the zone-boundary point k = (0.5, 0.5, 0.5) (one valley, in one spin–orbit branch, 0.01 eV higher). Here k is in the reciprocal axes of the conventional cell. Valleys with a barrier of under 15 meV between them count as one. Where the coupling parts the spins, a valley that is named for a point may lie beside it.", "BoltzTraP2 interpolated the bands from 790 k-points that symmetry leaves distinct, and misses further points in and around the overlap by about 10 meV.", "If the real crystal has a gap, even HSE06 may leave it too narrow or closed, since the structure was relaxed without one, which can move the bonds that set it.", "The undoped crystal's own electrons and holes change the coefficient by 10 μV/K or more up to 10²¹ per cm³ at 300 K, up to 10²¹ at 600 K and up to 10²¹ at 900 K, and the second set's often at heavier doping and lower temperature too. Those values, of which some even have their sign reversed, hang on the overlap, and on giving electrons and holes the same relaxation time.", "The undoped values hang on the overlap, and the coefficient above all on the assumption that electrons and holes have the same relaxation time.", "The values without an axis are for grains of all orientations side by side. It can conduct under 5% as well along a and along b as it does at best, so the coefficient there is of little use, and a few carriers of the other sign can set it.", "No doping that was calculated gives the coefficient the carriers' own sign, so they have no power factor."]}, "run_times": {"this_property": ["r²SCAN+SOC single point with band energies, 17 runs (20 atoms, 224 k-points): from 36 s (bands at 1 k-point) to 3.2 min (bands at 65 k-points) on 16 vCPUs, summing to 29 min.", "Gaussian-process model of a hybrid's correction to the bands, 5 runs: 2 to 3 s each on 4 vCPUs (AMD EPYC), summing to 12 s.", "HSE06+SOC single point with band energies, 8 runs (20 atoms, 16 k-points, light settings): from 3.2 min (bands at 6 k-points) to 6.4 min (bands at 9 k-points) on 32 vCPUs (Intel Xeon), summing to 36 min.", "BoltzTraP2, band interpolation and Boltzmann transport (20 atoms, 28 bands, 790 irreducible k-points): 43 s on 4 vCPUs (AMD EPYC).", "BoltzTraP2, band interpolation and search for valleys (20 atoms, 28 bands, 790 irreducible k-points): 27 s on 4 vCPUs (AMD EPYC).", "Together these used 27 vCPU-hours."]}}